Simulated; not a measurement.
{"formula": "Na3Mn2SbO6", "space_group": "C2/m", "property": "quasiparticle band gap", "method": {"name": "G₀W₀ from r²SCAN, without phonons or spin–orbit coupling, but for the values that name the coupling", "program": "VASP 6.6.1", "known_error": "In our tests on 16 magnetic insulators of 3d metals, G₀W₀ from r²SCAN missed the measured gap, mostly an optical one, by 0.35 eV on average and by 1.1 at worst, and was usually too narrow."}, "notes": ["The d orbitals of Mn are filled as in the ground state, but neither r²SCAN nor G₀W₀ has a U.", "Excitations within a partly filled d shell can absorb light far below this gap.", "VASP gives the quasiparticle levels, in the ground state's magnetic order, and our own scripts extrapolate them in k-points and basis and interpolate them between k-points.", "The remaining notes are on the crystal's structure and ground state.", "r²SCAN+U can choose the wrong magnetic order, or give one to a crystal that really has none."], "caution": "Some of these results are doubtful; see the notes after them.", "values": {"band_gap_eV": 3.14, "gap_type": "direct, or nearly so", "valence_top_at": "Γ", "conduction_bottom_at": "Γ", "least_direct_gap_eV": 3.14, "numerical_error_eV": 0.07, "band_gap_with_spin_orbit_eV": 3.14, "band_gap_in_r²SCAN_eV": 1.18, "quasiparticle_weight_at_valence_top": 0.74, "quasiparticle_weight_at_conduction_bottom": 0.83}, "structure": {"cell": {"a": 5.502, "b": 9.498, "c": 5.689, "beta": 109.13}, "sites": [["Na", "2a", 0, 0, 0], ["Na", "4g", 0, 0.3285, 0], ["Mn", "4h", 0, 0.1663, 0.5], ["Sb", "2d", 0, 0.5, 0.5], ["O", "4i", 0.2651, 0, 0.7063], ["O", "8j", 0.2224, 0.3471, 0.7102]], "relaxed_in": "r²SCAN+U (U = 1.7 eV on Mn)", "starting_structure": "a measured one from the Crystallography Open Database"}, "ground_state": {"method": "r²SCAN+U", "program": "our DFT code", "energy_above_hull_meV_per_atom": 0, "band_gap_eV": 1.81, "band_gap_with_spin_orbit_eV": 1.81, "magnetic_order": "antiferromagnetic"}, "notes_on_the_results": {"notes": ["Other k-points, in another valley or along a flat band, lie so near an edge in energy that whether the gap is direct is too close to tell.", "By their charge within the atoms' spheres, the states at the top are 61% Mn d and 29% O p, and those at the bottom 16% O s and 13% Sb s. At the bottom, most of the charge lies between the spheres. At the k-points that were calculated, the lowest empty level with 35% or more of its charge in d orbitals lies 2.32 eV above the bottom. It has 35% in them, with most on Mn. In r²SCAN that margin is 1.81 eV. The bands are mixed, so counting d levels from another share moves G₀W₀'s margin, to 3.36 eV from 50%. In these runs r²SCAN's own gap is 1.18 eV. The electrons' permittivity ε∞, in the RPA on r²SCAN's orbitals, is 3.3 on the finest mesh. The quasiparticles' weights Z are 0.74 at the top and 0.83 at the bottom.", "Convergence: meshes of 5, 8 and 27 k-points, with the screening and the empty bands cut off at 100 eV, put the two edge states 2.92 eV apart. Extrapolating the mesh changes that by −0.02 eV, and extrapolating the basis by +0.24 eV. These steps are numerical, and only their sum is G₀W₀'s gap. The basis's effect was found on a coarse mesh, with cutoffs of up to 380 eV, and carried to these states by a fit on their orbitals. The gap's numerical error is about ±0.07 eV, mostly from the basis.", "With spin–orbit coupling and the spins along c, the gap is 3.14 eV and the lowest empty d level lies 2.31 eV above the bottom. The shifts are those of like states in self-consistent r²SCAN+U, at the edges' k-points and others near them in energy. That run has a U of 4 eV, starts from the collinear filling of the d orbitals, and tries no other."]}, "run_times": {"this_property": ["Our DFT code, r²SCAN+U single point with band energies (12 atoms, 256 k-points, bands at 11 k-points, spin-polarised): 10 s on 16 vCPUs (AMD EPYC)."]}}